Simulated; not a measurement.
{"formula": "K2Tl4O7", "space_group": "P-31m", "property": "spin–orbit splittings at the band edges", "method": {"name": "r²SCAN with spin–orbit coupling", "program": "dft", "known_error": "In our tests on 11 semiconductors with no atom heavier than tellurium, r²SCAN's split-off energies were typically 5% under the measured ones (in Carrier and Wei, arXiv:cond-mat/0403409), while its gaps are usually too narrow, and its spin splittings have had only one test against measurement (Sakano et al., arXiv:1205.3005)."}, "notes": ["The bands, and so the gap, were made self-consistent with spin–orbit coupling, with no atom moved.", "The crystal has an inversion, which with time reversal keeps every level twofold, so no band's spins are split."], "caution": "The crystal's structure or ground state is in some doubt; see the notes after the results.", "values": {"r²SCAN_gap_without_the_coupling_eV": 0.42, "r²SCAN_gap_with_the_coupling_eV": 0.37, "valence_top_at": "A", "conduction_bottom_at": "Γ", "valence_spin_splitting_meV": 0, "valence_spin_splitting_coefficient_α_eV_Å": 0, "conduction_spin_splitting_meV": 0, "conduction_spin_splitting_coefficient_α_eV_Å": 0}, "structure": {"cell": {"a": 5.841, "c": 7.38}, "sites": [["K", "2c", "1/3", "2/3", 0], ["Tl", "2d", "1/3", "2/3", 0.5], ["Tl", "2e", 0, 0, 0.2826], ["O", "1a", 0, 0, 0], ["O", "6k", 0.3672, 0, 0.3211]], "relaxed_in": "r²SCAN", "starting_structure": "a guess, made by putting other elements into a structure that a learned potential had relaxed, and scaling its cell"}, "ground_state": {"method": "r²SCAN", "program": "dft", "energy_above_hull_meV_per_atom": 64, "magnetic_order": "none"}, "notes_on_the_results": {"notes": ["Without the coupling, neither edge is a threefold level that lies clear of the other bands, so no split-off energy is given.", "The remaining notes are on the crystal's structure and ground state.", "In r²SCAN, a gap as narrow as this crystal's is often half the real one, or less."]}, "run_times": {"this_property": ["r²SCAN+SOC single point with band energies (13 atoms, 81 k-points, with a search for the band edges over many further k-points): 11 s on 16 vCPUs (Intel Xeon)."]}}